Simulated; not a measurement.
{"formula": "La2MgSiO6", "space_group": "R-3", "property": "large polarons", "method": {"name": "r²SCAN, by Fröhlich's model and Feynman's solution of it, from the band masses, the Born charges and the vibrations at Γ", "program": "dft", "known_error": "In our tests on six simple semiconductors and halides, the electrons' coupling lay within 20% of the value that follows from measurements in five (listed by Devreese, arXiv:cond-mat/0004497) and was half of it in CuCl (whose measured phonon we took from memory), and holes, edges of d or f bands and compounds of Pb, Bi or Po weren't tested."}, "notes": ["Masses are in electron masses, at the polar phonons' energy from each band edge, and α is the Fröhlich coupling. The model leaves out short-range forces, which can trap a carrier whatever its α.", "Here k is in the reciprocal vectors of the cell that is given.", "The remaining notes are on the crystal's structure and ground state.", "The gap in r²SCAN is typically 20 to 30% too narrow, by our tests."], "caution": "Some of these results are doubtful; see the notes after them.", "values": {"electron_frohlich_coupling": 2.63, "electron_polaron_binding_meV": 183, "electron_polaron_mass_m_e": 1.6, "hole_frohlich_coupling": 3.99, "hole_polaron_binding_meV": 284, "hole_polaron_mass_m_e": 5.9, "mean_longitudinal_polar_phonon_meV": 67}, "structure": {"cell": {"a": 5.399, "c": 13.144}, "sites": [["La", "6c", 0, 0, 0.2502], ["Mg", "3a", 0, 0, 0], ["Si", "3b", 0, 0, 0.5], ["O", "18f", 0.0219, 0.4745, 0.2452]], "relaxed_in": "r²SCAN", "starting_structure": "a calculated one from the Alexandria database"}, "ground_state": {"method": "r²SCAN", "program": "dft", "energy_above_hull_meV_per_atom": 38, "magnetic_order": "none"}, "notes_on_the_results": {"notes": ["ε∞ is 4.36 and ε₀ is 24.7, and 1/ε∞ − 1/ε₀, as a mean over directions, is 0.189. The longitudinal polar modes that screen most lie between 34 and 94 meV.", "Electrons, at Γ: the conductivity mass is 0.92, and α uses ⟨√m⟩² = 0.92, over 2 bands. Summed over the polar modes, α is 2.63, and with a mean phonon of 67 meV the length √(ħ/2mω) is 7.8 Å. The polaron is bound by 183 meV, and its mass is 1.6. The bands' mixing, which is left out, would make the polaron heavier.", "Holes, at the zone-boundary point k = (0, 0.5, 1): the conductivity mass is 1.9, and α uses ⟨√m⟩² = 2.1. Summed over the polar modes, α is 3.99, and with a mean phonon of 67 meV the length √(ħ/2mω) is 5.2 Å. The polaron is bound by 284 meV, and its mass is 5.9. With the band's anisotropy, the coupling is taken to add to the polaron's mass as α = 4.55 would in a round band. By direction and band, the masses run from about 1.3 to 6.2 or more, so one mass stands for them only roughly. So heavy a carrier, with so short a length, may really be a small polaron, which this model doesn't describe. Another valley at a point near k = (0.34, −0.1, 0.14), 0.09 eV further from the gap, is left out."]}, "run_times": {"this_property": ["r²SCAN DFPT Γ-point phonons, permittivity and Born charges with their ground state (10 atoms, 98 k-points, further k-points of its own for the field's response): 32 s on 16 vCPUs (Intel Xeon).", "r²SCAN single point with band energies, 5 runs (10 atoms, 98 k-points): from 7 s (bands at 15 k-points) to 22 s (bands at 189 k-points) on 4 vCPUs (Intel Xeon), summing to 56 s.", "Together these used 12 vCPU-minutes."]}}